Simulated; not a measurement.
{"formula": "Ca3Fe2O5Cl2", "space_group": "I4/mmm", "property": "surface energy and band edges", "of": {"face": "(1 0 3)", "termination": "half a plane of Ca, with Cl at 0.40 Å beneath it as cut"}, "method": {"name": "r²SCAN+U+rVV10 (U = 2.5 eV on Fe) on a slab, with HSE06 for the band edges that are marked so", "program": "dft", "known_error": "Magnets with a gap are untested, and on ten faces of other crystals ionisation energies were on average 0.8 eV too low in r²SCAN and 0.4 eV off in HSE06, and up to 1.7 and 1.1 too low. No slab in those tests had a U."}, "notes": ["The slab was started in the crystal's magnetic order, and no other was tried at the face.", "The band edges are the crystal's own, and leave out the face's states in the gap.", "The moments are sizes, for each element's outermost atoms, however deep those lie. Each is within a sphere whose radius is about 0.4 of its atom's shortest bond, so a change in that bond at the face changes the value by that alone.", "The cut leaves half of one plane on each side, and a face that ends in a whole plane can have very different values.", "The cut breaks 16.2 Ca–O (2.40 to 2.88 Å), 8.1 Ca–Cl (2.96 Å), 4.0 Fe–Cl (2.82 Å) and 4.0 Fe–O (1.95 Å) bonds per nm², for the two new faces together.", "With a U, the d or f electrons at a face may have several states, and no other was sought.", "The slab is bare and stoichiometric. A learned potential (PET-OMat) chose its cut and starting positions, from which r²SCAN+U+rVV10 relaxed it, with its middle held. A reconstruction may have been missed.", "The remaining notes are on the crystal's structure and ground state.", "In our tests on oxides, the gap in r²SCAN with a U missed measured ones by 0.5 eV on average, and was about as often too wide as too narrow.", "r²SCAN+U+rVV10 can choose the wrong magnetic order, or give one to a crystal that really has none."], "caution": "Some of these results are doubtful; see the notes after them.", "values": {"surface_energy_J_per_m2": null, "ionisation_energy_eV": 5.39, "electron_affinity_eV": 2.75, "ionisation_energy_hse06_eV": 5.96, "electron_affinity_hse06_eV": 2.28, "gap_at_face_eV": 2.01, "filled_surface_states_above_valence_top_eV": 0.32, "empty_surface_states_below_conduction_bottom_eV": 0.32, "tensile_surface_stress_averaged_over_directions_N_per_m": 2.2, "outer_atoms_move_out_from_slab_middle_A": {"Ca": -0.57}, "moment_within_spheres_of_topmost_atoms_μB": {"Fe": 3.68}, "their_moment_within_spheres_in_the_crystal_μB": {"Fe": 3.76}}, "structure": {"cell": {"a": 3.859, "c": 22.872}, "sites": [["Ca", "2a", 0, 0, 0], ["Ca", "4e", 0, 0, 0.1554], ["Fe", "4e", 0, 0, 0.4179], ["O", "2b", 0, 0, 0.5], ["O", "8g", 0, 0.5, 0.0932], ["Cl", "4e", 0, 0, 0.2948]], "relaxed_in": "r²SCAN+U+rVV10 (U = 2.5 eV on Fe)", "starting_structure": "a calculated one from the Materials Project", "slab": {"atoms": 120, "thickness_A": 17.2, "surface_cell": {"a": 7.72, "b": 12.96, "gamma": 81.4}}}, "ground_state": {"method": "r²SCAN+U+rVV10", "program": "dft", "energy_above_hull_meV_per_atom": 16, "magnetic_order": "antiferromagnetic"}, "notes_on_the_results": {"notes": ["Relaxed in a learned potential, the crystal would itself distort in this face's cell. That may have lowered the surface energy by up to 0.12 J/m², so it isn't given as a value. The slab's free planes may have distorted too, so its other values are less sure.", "The surface energy isn't converged with thickness, or else the two slabs' spins or orbitals are in different states: a thinner slab gives 1.01 J/m²."]}, "run_times": {"this_property": ["The learned potential PET-OMat, first guess at the structure, which DFT may not use (24 atoms): 9 s on 4 vCPUs (Intel Xeon).", "The learned potential PET-OMat, screening and relaxations of candidate slabs, 5 runs: from 3.5 min (at most 96 atoms, 1 face) to 12 min (at most 96 atoms, 10 faces) on 16 vCPUs (AMD EPYC), summing to 30 min.", "r²SCAN+U+rVV10 single point, 14 runs (spin-polarised): from 20 s (24 atoms, 42 k-points) to 3.8 min (144 atoms, 6 k-points, cell with vacuum) on 16 vCPUs (AMD EPYC), summing to 23 min.", "r²SCAN+U+rVV10 relaxation in a fixed cell, 8 runs (6 k-points, spin-polarised, cell with vacuum): from 91 s (72 atoms, 6 steps) to 11 min (120 atoms, 15 steps) on 16 vCPUs (AMD EPYC), summing to 37 min.", "r²SCAN+U+rVV10 single point with band energies, 4 runs (6 k-points, bands at 17 k-points, spin-polarised, cell with vacuum): from 5.6 min (120 atoms) to 9.5 min (144 atoms) on 16 vCPUs (AMD EPYC), summing to 29 min.", "r²SCAN+U+rVV10 single point with band energies (24 atoms, 20 k-points, bands at 1 k-point, spin-polarised): 32 s on 4 vCPUs (AMD EPYC).", "HSE06 single point with band energies (24 atoms, 20 k-points, bands at 9 k-points, spin-polarised): 75 s on 16 vCPUs (AMD EPYC).", "HSE06 single point, 2 runs (2 k-points, spin-polarised, cell with vacuum): 2.9 min (72 atoms) and 5.3 min (96 atoms) on 16 vCPUs (AMD EPYC).", "Together these used 34 vCPU-hours.", "These runs were for 4 cuts of its faces together."]}}